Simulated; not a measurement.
{"formula": "BaAu2GeSe4", "space_group": "I222", "property": "surface energy and band edges", "of": {"face": "(0 1 0)", "termination": "2 Se, with BaAu2Ge at 1.40 Å beneath it as cut"}, "method": {"name": "r²SCAN+rVV10 on a slab, with HSE06 for the band edges that are marked so", "program": "dft", "known_error": "In our tests on ten faces, ionisation energies were on average 0.4 eV off in HSE06 and 0.8 in r²SCAN, and up to 1.1 and 1.7 too low (MgO), and seven faces' affinities 0.3 and 0.4 eV off on average, and up to 0.9 and 1.2; the surface energy is untested."}, "notes": ["The cut breaks 7.2 Ba–Se (3.54 Å) bonds per nm², besides 7.2 Au–Se (3.17 Å) contacts, for the two new faces together.", "The slab is bare and stoichiometric. A learned potential (PET-OMat) chose its cut and starting positions, from which r²SCAN+rVV10 relaxed it, with its middle held. A reconstruction may have been missed.", "The values leave out spin–orbit coupling."], "caution": "The crystal's structure or ground state is in some doubt; see the notes after the results.", "structure": {"cell": {"a": 6.685, "b": 7.936, "c": 8.295}, "sites": [["Ba", "2a", 0, 0, 0], ["Au", "4j", 0, 0.5, 0.1761], ["Ge", "2c", 0, 0, 0.5], ["Se", "8k", 0.2, 0.1769, 0.6668]], "relaxed_in": "r²SCAN+rVV10", "starting_structure": "a calculated one, made by putting other elements into a structure from the Materials Project or the Crystallography Open Database and relaxing it with the learned potential PET-OMat", "slab": {"atoms": 40, "thickness_A": 19.8, "surface_cell": {"a": 6.69, "b": 8.3, "gamma": 90.0}}}, "values": {"surface_energy_J_per_m2": 0.3, "ionisation_energy_eV": 5.13, "electron_affinity_eV": 4.52, "ionisation_energy_hse06_eV": 5.32, "electron_affinity_hse06_eV": 4.28, "gap_at_face_eV": 0.61, "tensile_surface_stress_averaged_over_directions_N_per_m": 0.7, "outer_atoms_move_out_from_slab_middle_A": {"Se": 0.07}}, "ground_state": {"method": "r²SCAN+rVV10", "program": "dft", "energy_above_hull_meV_per_atom": 12, "magnetic_order": "none"}, "notes_on_the_results": {"notes": ["The remaining notes are on the crystal's structure and ground state.", "At its size, the gap in r²SCAN+rVV10 is typically 20 to 40% too narrow, by our tests, and can be under half the real one."]}, "run_times": {"this_property": ["The learned potential PET-OMat, first guess at the structure, which DFT may not use (8 atoms): 10 s on 4 vCPUs (AMD EPYC).", "The learned potential PET-OMat, screening and relaxations of candidate slabs, 3 runs (at most 128 atoms): from 56 s (1 face) to 6.2 min (12 faces) on 16 vCPUs, summing to 8.8 min.", "r²SCAN+rVV10 relaxation in a fixed cell, 6 runs (cell with vacuum): from 29 s (24 atoms, 12 k-points, 5 steps) to 2.9 min (64 atoms, 8 k-points, 8 steps) on 16 vCPUs (AMD EPYC), summing to 6.6 min.", "r²SCAN+rVV10 single point, 9 runs: from 21 s (24 atoms, 20 k-points, cell with vacuum) to 2.3 min (64 atoms, 15 k-points, cell with vacuum) on 16 vCPUs, summing to 8.4 min.", "r²SCAN+rVV10 single point, 4 runs: from 29 s (24 atoms, 6 k-points, cell with vacuum) to 45 s (8 atoms, 180 k-points) on 4 vCPUs (AMD EPYC), summing to 2.4 min.", "r²SCAN+rVV10 single point with band energies, 3 runs (cell with vacuum): from 59 s (40 atoms, 20 k-points, bands at 16 k-points) to 4.1 min (64 atoms, 15 k-points, bands at 17 k-points) on 16 vCPUs (AMD EPYC), summing to 6.3 min.", "r²SCAN+rVV10 single point with band energies, 2 runs (8 atoms, bands at 1 k-point): 11 s (4×4×4 k-mesh) and 14 s (108 k-points) on 4 vCPUs (AMD EPYC).", "HSE06 single point with band energies (8 atoms, 4×4×4 k-mesh, bands at 1 k-point): 37 s on 16 vCPUs (AMD EPYC).", "HSE06 single point, 3 runs (cell with vacuum): from 58 s (24 atoms, 9 k-points) to 6.9 min (48 atoms, 6 k-points) on 16 vCPUs (AMD EPYC), summing to 9.3 min.", "Together these used 11 vCPU-hours.", "These runs were for 3 cuts of its faces together."]}}